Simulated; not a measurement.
{"formula": "Fr2MnCl6", "space_group": "Fm-3m", "property": "electric field gradients and quadrupole couplings", "method": {"name": "r²SCAN+U+rVV10 (U = 1.7 eV on Mn)", "program": "dft", "known_error": "In our tests on 74 crystals, none a known magnet or with a U, 83 quadrupole couplings lay typically 10% from the measured ones, but small ones can be far off, and in four salts with nearly degenerate d orbitals Fe's Mössbauer splittings were mostly 1.6 to 3 times too large."}, "notes": ["The gradients are for atoms at rest. Vzz is the tensor's principal value of largest size. A coupling is the size of eQVzz/h, for the isotope's tabulated quadrupole moment Q (Stone, IAEA, INDC(NDS)-0833, 2021).", "We haven't compared a gradient at Fr with measurement, so the known error doesn't cover it.", "The gradients are those of the magnetic state, whose order, uneven filling of the orbitals or slight distortion can give a site a gradient or an asymmetry that the structure's symmetry forbids. Where it makes a site's atoms differ, the largest is given. An NQR line leaves out the hyperfine field of that order, which would split it.", "The values leave out spin–orbit coupling.", "The remaining notes are on the crystal's structure and ground state.", "Nearly all the compounds of Fr from which the hull is built are copies of like elements' compounds, so a missing competing phase is likelier than usual.", "In our tests on five chlorides and bromides, the gap in r²SCAN with a U was up to 1.5 eV too narrow.", "r²SCAN+U+rVV10 can choose the wrong magnetic order, or give one to a crystal that really has none."], "structure": {"cell": {"a": 10.272}, "sites": [["Fr", "8c", 0.25, 0.25, 0.25], ["Mn", "4a", 0, 0, 0], ["Cl", "24e", 0.224, 0, 0]], "relaxed_in": "r²SCAN+U+rVV10 (U = 1.7 eV on Mn)", "starting_structure": "a guess, made by putting other elements into another crystal's structure, with its cell estimated from like compounds, by learned potentials and a fit to DFT's volumes"}, "values": {"sites": {"Fr": {"Vzz_1e21_V_per_m2": 0.015, "asymmetry": 0.0}, "Mn": {"Vzz_1e21_V_per_m2": 0.0}, "Cl": {"Vzz_1e21_V_per_m2": 20.0, "asymmetry": 0.0, "Vzz_axis": "along ⟨100⟩ (towards a neighbouring Mn)", "isotope": "35Cl", "quadrupole_coupling_size_MHz": 39.5, "highest_NQR_line_MHz": 19.7}}}, "ground_state": {"method": "r²SCAN+U+rVV10", "program": "dft", "energy_above_hull_meV_per_atom": 0, "magnetic_order": "antiferromagnetic"}, "notes_on_the_results": {"notes": ["Among the atoms of Cl, Vzz lies along 3 different directions.", "By Löwdin's projections, Cl's p orbital along the axis of Vzz holds 1.61 electrons, and the two across it 1.95 each on average. These counts move charge from anions to cations, so they compare only between sites with like neighbours, and to about 0.03 electron. In our tests such counts followed large changes of a gradient, but not always those of about 10%.", "The remaining notes are on the crystal's structure and ground state.", "The spins lie 7.3 Å or more apart and hardly couple, so they would be paramagnetic at all but the lowest temperatures."]}, "run_times": {"this_property": ["r²SCAN+U+rVV10 single point with electric field gradients (18 atoms, 108 k-points, spin-polarised): 32 s on 16 vCPUs (Intel Xeon).", "r²SCAN+U+rVV10 single point (18 atoms, 108 k-points, spin-polarised): 47 s on 16 vCPUs (Intel Xeon).", "Together these used 21 vCPU-minutes."]}}